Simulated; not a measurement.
{"formula": "Ca3WO6", "space_group": "P2_1/c", "property": "point defect", "of": {"defect": "Ca on W's site"}, "method": {"name": "r²SCAN supercell at one k-point, searched from several starting structures in PBEsol, corrected for its size, and set against HSE06's band edges", "program": "VASP 6.6.1, with our DFT code for the band edges and the permittivity, and pydefect 0.10.1 for the correction"}, "notes": ["Charges from +4 to −4 were calculated, in a supercell of 80 atoms whose images lie 11.1 Å apart. There, at one mean-value k-point, away from Γ, VASP relaxed 80 defect structures with PBEsol, and then, with r²SCAN, the best at each charge that the defect held. A relaxation stops, often at its first step in the second functional, once it is predicted to gain under 4 meV more in the first or 8 meV in the second, and that gain is counted. One that runs out of steps may have up to 50 meV left. The size correction (after Kumagai and Oba) uses a static permittivity of 19 to 33 by axis.", "The band edges are HSE06's, by our DFT code, 4.7 eV apart. Aligned by the mean electrostatic potential, HSE06's valence-band top lies 0.73 eV below r²SCAN's, and its conduction-band bottom 0.42 eV above r²SCAN's, whose gap is 3.53 eV with the supercell's settings. These values leave out spin–orbit coupling, which narrows the ground state's gap by 0.07 eV. Unless it is said below, a deep level stays put while those edges move, so its depth changes by that edge's shift.", "This Ca has no valence electron left to give once the defect's charge is −4, so at −2 and +2 the further holes are on the host's atoms. Only the nearest neighbours are listed, so longer bonds may be left out.", "The remaining notes are on the crystal's structure and ground state.", "A real form can lie above another if it is made at high pressure or temperature. DFT can also misrank two forms, as r²SCAN puts rutile above anatase, and hcp Co above bcc.", "In a wide-gap oxide of Ti, V, Nb, Ta, Mo or W, the gap in r²SCAN is typically 0 to 15% below the measured edge of absorption, by our tests."], "caution": "Some of these results are doubtful; see the notes after them.", "structure": {"cell": {"a": 5.527, "b": 5.814, "c": 9.693, "beta": 124.47}, "sites": [["Ca", "2a", 0, 0, 0], ["Ca", "4e", 0.2265, 0.0586, 0.7431], ["W", "2d", 0.5, 0, 0.5], ["O", "4e", 0.1658, 0.1755, 0.4496], ["O", "4e", 0.2609, 0.7251, 0.4279], ["O", "4e", 0.3912, 0.0545, 0.2753]], "relaxed_in": "r²SCAN", "starting_structure": "a measured one from the Crystallography Open Database"}, "values": {"stable_charges": null, "transition_levels": null}, "ground_state": {"method": "r²SCAN", "program": "our DFT code", "energy_above_hull_meV_per_atom": 8, "magnetic_order": "none"}, "notes_on_the_results": {"notes": ["The defect's levels aren't settled, since at a charge of +4 the whole cell rearranged. Started from the same rearrangement, the perfect supercell gains nothing that matters in PBEsol, so the rearrangement is the defect's own, and reaches too far for this cell.", "The study goes on without counting those runs of the defect, so none of the numbers below is settled. That leaves no calculated state at a charge of +4, though one there may be stable. It may lie far lower, so any formation energy below may be far too high, and any charge beyond those that were calculated is a guess. As the Fermi level rises through the gap, the defect's charge goes from +3 to +2, then −1, then −2, then −3, then −4. (+3/+2) lies 1.00 eV above the valence-band top and 3.68 eV below the conduction-band bottom. (+2/−1) isn't settled: at a charge of 0, a further hole may well be held like the one before it, but this method can't show by how much. Whatever that state's energy, the charges +1 and −1 cross 1.77 eV above the valence-band top and 2.91 eV below the conduction-band bottom, so the acceptor level is at least that deep. The charge of +2 may not be stable at all, since the state at a charge of 0 may lie lower. (−1/−2) lies 1.99 eV above the valence-band top and 2.69 eV below the conduction-band bottom. (−2/−3) isn't settled: it comes out 2.50 eV above the valence-band top and 2.18 eV below the conduction-band bottom, but would move towards the trapped hole's level by as much as that one is too deep. The crossing (−2/−4) doesn't depend on that, and lies 2.65 eV above the valence-band top. (−3/−4) lies 2.81 eV above the valence-band top and 1.87 eV below the conduction-band bottom: its hole traps itself on a pair of O that were 3.09 Å apart. That comes from the closed shell's own orbital, counted from the band edge, which avoids the self-interaction that spreads such a carrier. This level moves with that edge, so HSE06's shift is no part of its depth.", "At a charge of −4, it has 6 O at 2.21 to 2.25 Å, where W had 6 O at 1.93 Å. At a charge of −2, it has 6 O at 2.17 to 2.29 Å, where W had 6 O at 1.93 Å, and one O atom has moved 1.1 Å off its site, and two O have formed a bond of 1.49 Å. At a charge of −1, with one unpaired electron and 57% of the atoms' spin on one O, it has 6 O at 2.15 to 2.34 Å, where W had 6 O at 1.93 Å, and 2 O atoms have moved 0.9 Å off their sites, and two O have formed a bond of 1.49 Å. At a charge of +2, it has 6 O at 2.15 to 2.46 Å, where W had 6 O at 1.93 Å, and lies 0.4 Å off the site, and 2 O atoms have moved 1.0 to 1.3 Å away from the defect's site, and two O have formed a bond of 1.49 Å. At a charge of +3, with one unpaired electron and 75% of the atoms' spin on two O, it has 6 O at 2.13 to 2.44 Å, where W had 6 O at 1.93 Å, and lies 0.5 Å off the site, and one O atom has moved 1.3 Å away from the defect's site, and two O have formed a bond of 1.38 Å. At a charge of −3 the defect has the trapped hole. It is shared by two O, which close from 3.09 to 2.50 Å and hold 43% and 42% of its orbital.", "Formation energy, not settled: 5.39 eV with the Fermi level in mid-gap (1.54 eV at the valence-band top and −3.34 eV at the conduction-band bottom), under the conditions of growth that favour the defect most, with chemical potentials, counted from the elements at 0 K, of −5.34 eV for Ca and −7.98 eV for W, in equilibrium with O₂ gas at 1000 K and 1 bar and solid CaO from the Materials Project. Under the conditions that favour it least, it costs 5.78 eV more. Where the energy is below zero, the defect would form until it had moved the Fermi level.", "At a charge of +2 the defect can capture an electron from the conduction-band bottom, which frees 2.68 eV. Its luminescence isn't settled, since with the atoms held the charge of +1 didn't stay on the defect, so these numbers are only for information. The atoms then move, by 10.2 amu^½ Å in mass-weighted distance, and give 2.52 eV to phonons, so the emission peaks at 0.17 eV. Of that relaxation, 0.34 eV is the correction for the cell's size, mostly for the ions' polarisation beyond it. The motion and its forces are only those within the cell. By the forces that set off that motion, the phonons' mean energy is 14 meV, and so the Huang–Rhys factor is 183. That makes the band 0.44 eV wide at half its height in the cold, and 0.86 eV at 300 K. The two states' parabolas cross 0.00 eV up, which is the classical barrier to capture without light. Any error in HSE06's gap passes into these energies. This capture is at the level (+2/+1), 2.00 eV above the valence-band top and 2.68 eV below the conduction-band bottom. That isn't among the levels above, since the state at a charge of +1 misses being stable by 0.15 eV where it comes nearest. In that state, with one unpaired electron and 70% of the atoms' spin on two O, it has 6 O at 2.20 to 2.47 Å, where W had 6 O at 1.93 Å, and 2 O atoms have moved 0.9 to 1.1 Å away from the defect's site, and two O have formed a bond of 1.51 Å.", "At a charge of +3 at least one starting structure didn't settle, or rearranged the whole cell, and is left out.", "These further numbers aren't settled. A state at a charge of 0 isn't counted, since this method can't put a further, loosely held hole on the same footing as the trapped first one. A state at a charge of +4 isn't counted, since the whole cell rearranged. If they are counted, then by r²SCAN's own states, at +4, +3, +2, +1, 0, −1, −2, −3 and −4, without the trapped one, the metastable (0/−1) lies 0.96 eV above the valence-band top, (+4/+2) lies 1.04 eV above the valence-band top and (+2/−1) lies 1.85 eV above the valence-band top.", "The remaining notes are on the crystal's structure and ground state.", "The crystal lies 8 meV per atom above another structure of this formula, one from the Materials Project in space group R-3."], "on_the_method": {"known_error": "This sort of defect wasn't checked systematically, but donors' levels deeper than 0.1 eV were 0.4 eV from measured ones on average, and anion vacancies' 0.6 eV; formation energies were 0.5 eV off for Schottky and Frenkel pairs, nearly all in halides, and a like calculation of neutral oxygen vacancies was 0.8 eV off."}}, "run_times": {"this_property": ["Our DFT code, r²SCAN single point (20 atoms, 36 k-points): 11 s on 4 vCPUs (Intel Xeon Platinum 8488C).", "Our DFT code, HSE06 single point with band energies (20 atoms, 24 k-points, bands at 6 k-points): 92 s on 16 vCPUs (Intel Xeon).", "Our DFT code, r²SCAN single point with band energies (20 atoms, 72 k-points, bands at 4 k-points): 17 s on 4 vCPUs (Intel Xeon).", "Our DFT code, r²SCAN DFPT Γ-point phonons, permittivity and Born charges with their ground state (20 atoms, 36 k-points, further k-points of its own for the field's response): 55 s on 16 vCPUs (AMD EPYC).", "pydefect, finite-size charge corrections, 84 runs: 2 to 4 s each on 4 vCPUs, summing to 3.0 min.", "Its runs, timed or not, include those on the perfect crystal, and any on an element, but not those behind its hull of competing phases."]}}